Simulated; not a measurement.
{"step": "CH3CH2CH2CH* → CH3CH2CH2C* + H*", "face": "Mo₃Si(110)", "about": "Part of a network of reactions for the thermal atomic layer deposition of Mo3Si on itself. The slab was cut from the crystal at rev-vdW-DF2's lattice (a = 4.891 Å), and is 6.7 Å thick, with its lowest 44% of atoms held and Si outermost. In rev-vdW-DF2 it had the lowest surface energy of 15 endings of 5 low-index faces that aren't polar, each in its smallest cell, at chemical potentials midway between those of the film's equilibria with its two neighbouring solids. In rev-vdW-DF2's tests of this slab with Cl, CO and an adatom, a finer k-mesh than the energies' moved an energy of adsorption by up to 0.008 eV (0.5%), a wider cell (where the site was the same) by 0.005 eV (0.3%), and more held layers by 0.05 eV (3.1%), where the percentages are of those energies' mean size.", "method": "Plane-wave PAW DFT in our DFT code. rev-vdW-DF2 made the structures and vibrations, from starts that learned potentials proposed, and r²SCAN+rVV10, optB88-vdW and RPBE are single points on those structures. optB88-vdW is close kin to rev-vdW-DF2, so their agreement shows little, and RPBE has no dispersion, so it binds large fragments too weakly. A star marks what is adsorbed. Each fragment is alone in its cell on a clean face, where a film that grows is crowded and rough. Energies are electronic, with no zero-point energy unless they say so. The slab is Mo48Si24, with its lowest 32 atoms held, in a cell of 1.35 nm² by 25 Å, with a dipole correction. Its k-mesh is 2×2 shifted for structures and 3×3 shifted for energies, which are extrapolated from a Gaussian smearing of 0.2 eV. Each energy had a search for lower electronic states. rev-vdW-DF2's also tested for a magnet, and the other methods have spin only where it found one. Wavenumbers are with the slab held still, so by the reduced mass the stretch of a bond to one of its atoms is too low, by up to about half where that atom is much the lighter. Reactants and products are each at their lowest found, and apart, from runs that aren't among those timed here. Atoms count as bonded within 1.22 times the sum of their covalent radii plus 0.1 Å, and hollows of different stacking aren't told apart.", "search": "The learned potential PET-MAD began 18 scans and 40 guesses with the bonds half made, and refined the lowest, which it also tried at 24 other places. Another learned potential climbed from 32 copies of the lowest tops. DFT tried 3 of the lowest paths, and a lower one may exist. Moves between sites and conformers are taken to be faster than the step. One calculator jumped between all these structures, which is the likely cause of any warning on its trajectory's energy.", "known_errors": ["Against 15 barriers of small molecules on Ru, Rh, Ir and NiAl, derived from measurements (three are those of functionals that match molecular beams, one of them RPBE), the mean absolute error was 0.41 eV (46% of the mean size) in rev-vdW-DF2, 0.50 (55%) in r²SCAN+rVV10, 0.35 (39%) in optB88-vdW and 0.16 (18%) in RPBE. On average rev-vdW-DF2 put the 7 from the gas 0.56 eV (77%) too low, the 5 splittings on the surface 0.29 eV (31%) too low and the 3 recombinations 0.28 eV (22%) too high. In rev-vdW-DF2, 29 differences between them of over 0.2 eV (0.87 on average) were 58% off, and 86% had the right sign. So rev-vdW-DF2 missed our pass mark (0.2 eV and 25%, with differences under 50% off and 85% right in sign). RPBE met it. Trends between faces are barely tested. No measured case had a halogen, a precursor or a large ligand, or was on Mo or a silicide.", "A random 162 steps were searched again on PET-MAD alone, about three times as hard and from another seed. In rev-vdW-DF2 its top was over 0.1 eV lower (about 14% of a typical barrier) in 24, and that much higher in 11. Only 10 of the lower ones were converged saddles that lead to the products, and those were at most 0.5 eV lower.", "As a test of the program alone, VASP made r²SCAN+rVV10 single points on the same structures for 1099 steps of smaller fragments without spin. Its barriers differed from our DFT code's by a mean 0.004 eV (0.6% of their mean size), and by at most 0.03."], "outcome": "The top is a saddle that was converged on DFT's forces, with a negative curvature along its mode. DFT relaxations from its two sides gave the structures before and after it. Those could stop at 0.05 eV/Å, so either may be a shelf and no true minimum.", "top_above_the_reactants_eV": {"rev-vdW-DF2": 0.38, "r²SCAN+rVV10": 0.46, "optB88-vdW": 0.42, "RPBE": 0.48, "range": "0.10 eV, 23% of their mean size (0.08 eV without RPBE)"}, "reaction_energy_eV": {"rev-vdW-DF2": 0.2, "r²SCAN+rVV10": 0.24, "optB88-vdW": 0.29, "RPBE": 0.35, "range": "0.15 eV, 56% of their mean size (0.09 eV without RPBE)", "signs": "agree"}, "rates": {"about": "By transition-state theory, at kT/h over the highest in free energy of the top and the two sides, with no tunnelling, diffusion or count of equivalent paths. Where two fragments meet, a constant is per site, and is to be multiplied by both coverages. The adsorbate's atoms vibrate harmonically on a rigid slab, with imaginary modes and those under 50 cm⁻¹ raised to that, which understates the entropy of what is loosely bound.", "°C": [200, 300, 400], "forward": {"rev-vdW-DF2_zero_point_change_to_the_top_eV": -0.14, "rev-vdW-DF2_prefactor_over_the_top_at_300_°C_per_s": "9.2e+12", "log10_rate_constant_per_s": {"rev-vdW-DF2": [10.4, 10.9, 11.2], "r²SCAN+rVV10": [9.5, 10.1, 10.6], "optB88-vdW": [9.9, 10.5, 10.9], "RPBE": [9.3, 10.0, 10.5], "range": [1.1, 0.9, 0.7], "range_without_RPBE": [0.9, 0.8, 0.6]}}, "backward": {"rev-vdW-DF2_zero_point_change_to_the_top_eV": -0.02, "rev-vdW-DF2_prefactor_over_the_top_at_300_°C_per_s": "8.4e+12", "log10_rate_constant_per_s": {"rev-vdW-DF2": [11.2, 11.5, 11.8], "r²SCAN+rVV10": [10.8, 11.2, 11.5], "optB88-vdW": [11.7, 11.9, 12.1], "RPBE": [11.7, 12.0, 12.2], "range": [0.9, 0.8, 0.7], "range_without_RPBE": [0.9, 0.7, 0.6]}}}, "in_rev-vdW-DF2": {"apart": {"CH3CH2CH2CH*": "C to 1 Mo and 1 Si", "CH3CH2CH2C*": "C to 2 Mo and 1 Si", "H*": "H to 3 Mo"}, "along_the_path": {"before": {"eV_against_the_top_on_the_structures_mesh": -0.36, "parting_C1–H2_Å": 1.18, "bonded": "C to 2 Mo and 1 Si; H to 1 Mo"}, "top": {"eV_against_the_top_on_the_structures_mesh": 0.0, "parting_C1–H2_Å": 1.78, "bonded": "C to 2 Mo and 1 Si; H to 1 Mo"}, "after": {"eV_against_the_top_on_the_structures_mesh": -0.23, "parting_C1–H2_Å": 2.77, "bonded": "C to 2 Mo and 1 Si; H to 1 Mo and 1 Si"}}, "at_the_top": {"bonds_to_the_slab_Å": {"C1–Si(s)": [1.86], "C1–Mo(s)": [2.15, 2.34], "H2–Mo(s)": [1.73]}, "own_bonds_Å": {"C1–C3": 1.51, "C3–C6": 1.54, "C6–C9": 1.53}, "bader_charge_e": -1.21, "bader_charges_e": {"C1": -1.12, "C3": 0.07, "C6": 0.06, "C9": 0.02}, "work_function_eV": {"clean": 4.7, "with_it": 4.44}, "d_band_centre_of_the_bonded_atoms_when_clean_eV": -0.28, "largest_move_of_a_slab_atom_Å": 0.17, "wavenumbers_cm-1": "541i 36 68 107 153 201 266 286 382 447 536 577 753 834 853 997 1043 1056 1098 1207 1240 1292 1325 1359 1402 1426 1440 1449 1840 2892 2914 2923 2931 2954 2983 3001", "structure_Å": "C1 0.00 0.00 1.06; H2 1.63 -0.69 1.26; C3 -0.21 -0.13 2.55; H4 -1.18 0.35 2.78; H5 -0.33 -1.20 2.80; C6 0.89 0.48 3.45; H7 0.61 0.27 4.49; H8 1.83 -0.07 3.27; C9 1.11 1.97 3.26; H10 1.54 2.21 2.27; H11 1.82 2.36 4.01; H12 0.17 2.54 3.36; Mo(s) -1.28 -0.75 -0.49; Mo(s) 1.69 -0.55 -0.46; Si(s) 0.14 1.54 0.02"}}, "run_times": ["a search for a fragment's poses with the learned potential PET-MAD (84 atoms): 947 s on 16 vCPUs (Intel Xeon).", "a search for a step's saddles with the learned potential PET-MAD (84 atoms): 835 s on 16 vCPUs (AMD EPYC).", "rev-vdW-DF2 search for a saddle and its ends in our DFT code, with the learned potential PET-MAD choosing the steps (84 atoms): 751 s on 16 vCPUs (AMD EPYC).", "rev-vdW-DF2 relaxation of a slab in our DFT code (72 atoms): 31 s on 16 vCPUs (AMD EPYC).", "rev-vdW-DF2 single point on a slab in our DFT code, with a search for lower electronic states, 3 runs (72 to 84 atoms): 15 to 400 s each on 16 vCPUs (AMD EPYC).", "r²SCAN+rVV10 single point on a slab in our DFT code, with a search for lower electronic states, 2 runs (72 to 84 atoms): 108 to 169 s each on 16 vCPUs (AMD EPYC).", "optB88-vdW single point on a slab in our DFT code, with a search for lower electronic states, 2 runs (72 to 84 atoms): 43 to 52 s each on 16 vCPUs (AMD EPYC).", "RPBE single point on a slab in our DFT code, with a search for lower electronic states, 2 runs (72 to 84 atoms): 35 to 65 s each on 16 vCPUs (AMD EPYC).", "searches for saddles and their ends with a learned potential, and not DFT (84 atoms): 6 s on one shared H100.", "rev-vdW-DF2 force constants of an adsorbate by finite differences in our DFT code, 2 runs (84 atoms): 627 to 1,490 s each on 16 vCPUs (AMD EPYC, Intel Xeon)."]}